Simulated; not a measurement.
{"formula": "Sr2Fe4GeP3", "space_group": "Amm2", "property": "magnetic moments under pressure", "method": {"name": "r²SCAN, from cells of slightly less and more volume with the shape and atoms relaxed, at 0 K", "program": "dft", "known_error": "In our tests of r²SCAN on three strongly magnetic metals, the net moment's fall with pressure was within 12% of the measured one in two of them, but three times too small in YFe₂, and in 29 crystals whose d ln m/d ln V was 1 or more, another meta-GGA found no magnetic order in half, and typically differed by a factor of two in the rest."}, "notes": ["The remaining notes are on the crystal's structure and ground state.", "r²SCAN puts the magnetic metals Cr, Fe and Co too low in energy beside many of their compounds, so one that has been made can seem unstable, most of all where that element is among its competing phases.", "r²SCAN can give a metal moments that are too large, or that the real one lacks, and can choose the wrong order."], "caution": "Some of these results are doubtful; see the notes after them.", "structure": {"cell": {"a": 5.383, "b": 5.554, "c": 12.218}, "sites": [["Sr", "2a", 0, 0, 0.0006], ["Sr", "2b", 0.5, 0, 0.5], ["Fe", "8f", 0.2602, 0.2473, 0.7444], ["Ge", "2a", 0, 0, 0.3576], ["P", "2a", 0, 0, 0.6455], ["P", "2b", 0.5, 0, 0.1398], ["P", "2b", 0.5, 0, 0.85]], "relaxed_in": "r²SCAN", "starting_structure": "a calculated one, made by putting other elements into a structure from the Materials Project or the Crystallography Open Database and relaxing it with the learned potential PET-OMat"}, "values": {"log_moment_slope_with_log_volume": 0.95, "hydrostatic_bulk_modulus_GPa": 60.7}, "ground_state": {"method": "r²SCAN", "program": "dft", "energy_above_hull_meV_per_atom": 53, "magnetic_order": "antiferromagnetic"}, "notes_on_the_results": {"notes": ["With 2% less and more volume (steps of 0.02 in ln V), and the shape and atoms relaxed, in the same magnetic order, the pressure changes by +1.25 and −1.18 GPa, which is a bulk modulus of 60.7 GPa. Each 1% of volume changes a by 0.18%, b by 0.26% and c by 0.56%.", "The integral of the spin density's size, which is 1.15 μB per atom, changes by −1.97% when squeezed and by +1.82% when stretched, so d ln m/d ln V is 0.95.", "Its elastic constants didn't settle whether the structure is mechanically stable, and these results are for it with its symmetry kept."]}, "run_times": {"this_property": ["r²SCAN relaxation in a fixed cell, 8 runs (20 atoms, 240 k-points, spin-polarised): from 49 s (3 steps) to 2.2 min (2 steps) on 16 vCPUs, summing to 14 min."]}}